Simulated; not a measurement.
{"formula": "Ca3CeNp2N6", "space_group": "C2/m", "property": "band gap", "method": {"name": "HSE06, without phonons or spin–orbit coupling", "program": "dft", "known_error": "We have no test on such magnets, and in our tests on four magnetic dioxides of actinides HSE06 missed the measured gap by 0.3 eV on average."}, "notes": ["Whether the gap is direct is judged in the zone of the magnetic cell, which is twice as large as the crystal's primitive cell and folds its bands.", "Spin–orbit coupling, which is left out, splits a partly filled f shell, and may change this gap markedly.", "The remaining notes are on the crystal's structure and ground state.", "A partly filled 5f shell has several states in r²SCAN, and a calculation can end in one that is up to 0.1 eV per atom above the lowest, with another gap and another ranking of the magnetic orders.", "The ground state's moments on neptunium are the spins alone, without the orbital moments that spin–orbit coupling brings. The real moments on neptunium, and their order, may be quite different, or they may vanish.", "r²SCAN puts the filled 5f levels of neptunium too high and the empty ones too low, so the real gap may be much wider than r²SCAN's.", "r²SCAN can choose the wrong magnetic order, or give one to a crystal that really has none."], "structure": {"cell": {"a": 15.328, "b": 3.538, "c": 6.996, "beta": 102.46}, "sites": [["Ca", "2a", 0, 0, 0], ["Ca", "4i", 0.3331, 0, 0.6665], ["Ce", "2c", 0, 0, 0.5], ["Np", "4i", 0.3333, 0, 0.1659], ["N", "4i", 0.1626, 0, 0.6051], ["N", "4i", 0.173, 0, 0.0652], ["N", "4i", 0.4916, 0, 0.2626]], "relaxed_in": "r²SCAN", "starting_structure": "a calculated one from the Alexandria database"}, "values": {"band_gap_eV": 1.35, "gap_type": "direct", "least_direct_gap_eV": 1.35, "band_gap_with_spin_orbit_eV": null}, "ground_state": {"method": "r²SCAN", "program": "dft", "energy_above_hull_meV_per_atom": 7, "band_gap_eV": 0.4, "band_gap_with_spin_orbit_eV": 0.33, "magnetic_order": "antiferromagnetic"}, "notes_on_the_results": {"notes": ["HSE06 with spin–orbit coupling isn't set up here for magnets. The change that the coupling makes in r²SCAN would leave a gap of 1.28 eV, but what it does to this partly filled shell there needn't hold in HSE06.", "The remaining notes are on the crystal's structure and ground state.", "Against the structure on which the magnetic orders were first compared, the lowest one's relaxation shifts atoms by up to 0.04 Å."]}, "run_times": {"this_property": ["HSE06 single point with band energies, 2 runs (24 atoms, 24 k-points, bands at 6 k-points, spin-polarised): 24 to 38 min each on 16 vCPUs.", "PBEsol+U single point, 2 runs (24 atoms, 10 k-points, spin-polarised): 41 s to 7.2 min each on 4 vCPUs (Intel Xeon).", "PBEsol+U search for the lowest filling of the orbitals (24 atoms, 10 k-points, spin-polarised, light settings): 5.8 min on 4 vCPUs (Intel Xeon).", "Together these used 17 vCPU-hours."]}}